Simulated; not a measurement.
{"formula": "Bi5Nb2O12", "space_group": "C2/m", "property": "band gap", "method": {"name": "HSE06, without phonons or spin–orbit coupling", "program": "dft", "known_error": "We have no test on such magnets, and in our tests on 44 magnetic insulators of 3d metals HSE06 missed the measured gap by 0.7 eV on average."}, "notes": ["Whether the gap is direct is judged in the zone of the magnetic cell, which is twice as large as the crystal's primitive cell and folds its bands.", "Spin–orbit coupling, which is left out, may narrow or close this gap.", "In our tests on 266 insulators with bismuth, it took 0.45 eV off the gap in the median, and up to 1.7.", "An atomic sphere holds only a third to three quarters of a 4d or 5d ion's spin.", "The remaining notes are on the crystal's structure and ground state.", "r²SCAN can choose the wrong magnetic order, or give one to a crystal that really has none."], "caution": "The crystal's structure or ground state is in some doubt; see the notes after the results.", "structure": {"cell": {"a": 12.875, "b": 6.05, "c": 7.683, "beta": 108.34}, "sites": [["Bi", "2a", 0, 0, 0], ["Bi", "4i", 0.3023, 0, 0.1495], ["Bi", "4i", 0.3116, 0, 0.6859], ["Nb", "4h", 0, 0.2326, 0.5], ["O", "4i", 0.008, 0, 0.3144], ["O", "4i", 0.4971, 0, 0.6746], ["O", "8j", 0.1522, 0.2512, 0.082], ["O", "8j", 0.16, 0.2562, 0.5991]], "relaxed_in": "r²SCAN", "starting_structure": "a calculated one from the Alexandria database"}, "values": {"band_gap_eV": 1.62, "gap_type": "indirect", "least_direct_gap_eV": 1.75, "band_gap_with_spin_orbit_eV": null, "sizes_of_the_largest_moments_within_atomic_spheres_μB": {"Nb": 0.2}}, "ground_state": {"method": "r²SCAN", "program": "dft", "energy_above_hull_meV_per_atom": 111, "band_gap_eV": 0.85, "band_gap_with_spin_orbit_eV": 0.75, "magnetic_order": "antiferromagnetic"}, "notes_on_the_results": {"notes": ["HSE06 with spin–orbit coupling isn't set up here for magnets. The change that the coupling makes in r²SCAN would leave a gap of 1.52 eV, but what it does to this partly filled shell there needn't hold in HSE06.", "The remaining notes are on the crystal's structure and ground state.", "The ground state's band edges weren't searched for again with spin–orbit coupling, so its gap with that may be too wide."]}, "run_times": {"this_property": ["HSE06 single point with band energies (38 atoms, 24 k-points, bands at 6 k-points, spin-polarised): 1.7 min on 32 vCPUs (AMD EPYC)."]}}